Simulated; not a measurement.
{"series": "XPS lines: the Si vacancy in a stack of Si₀.₇₅Ge₀.₂₅ on Si(001), by its depth at interface 1, the (001) interface of Si₀.₇₅Ge₀.₂₅ under Si", "what_changes": "its depth. The atom with the hole differs too, as each member says", "about": "These values are gathered from the members' own records, and the series may have further members that aren't given here. A pair of members is compared in the methods that have both. The methods disagree on it if two put it in opposite orders, each by more than any stated margin, and it's otherwise too close to tell if one is within that margin. Signs are counted likewise. A percentage is null where the mean size is within the margin. Agreement between methods doesn't show that they're right.", "quantities": [{"quantity": "the change that the defect makes in an atom's Ge 2p binding energy, in eV, with the defect in charge 0", "methods_and_checks": ["XPS binding energies by ΔSCF in VASP 6.6.1, with plane waves to 420 eV and PAW potentials, in the screened hybrid HSE06, the meta-GGA r²SCAN and the GGA PBEsol, each self-consistent. A binding energy is the total energy with one core electron taken from one atom, less the ground state's, with the atoms held. The valence electrons relax about the hole. The hole is spherical and has no spin, and the other core electrons are frozen, so there are no multiplets, spin–orbit splittings, satellites or widths. The structures were relaxed beforehand in our DFT code's HSE06. The runs have the one k-point (¼, ¼, ¼). The electron leaves the cell, and the hole's periodic images are removed by this study's own solution of Komsa and Pasquarello's model, with the layers' calculated optical permittivities. That leaves a lone hole at its nearest interface, with the thick layer on each side going on for ever, and with any layer of under 8.5 Å between them as it is. No layer has free carriers. The defect has the lowest form that a search found near its site, from starts that were built by rule or proposed by learned potentials. It's named as it was built, and its bonds show what it became. Only a few of the added and near atoms have a hole. Most near ones were picked for a bond to an added atom or for the largest change of their potential in our DFT code, so they aren't typical. Each charge has the spin that a search for lower electronic states found in our DFT code, and keeps it with the hole. Of the charges that stayed at the defect, those given are up to three that HSE06 has lowest as the Fermi level crosses the gap of Si₀.₇₅Ge₀.₂₅, with the one at its top, and the neutral one of a bare O vacancy. None under −4 was tried, and those over +4 only for some impurities and added protons. The defect's own images are removed by that model too, with static permittivities, and its cell is lined up with the clean stack at the far atoms. Each binding energy is calculated as a difference from the same line in a gas. A shift uses no measured value. The valence edge of Si₀.₇₅Ge₀.₂₅ is its bulk's, at the layer's middle in the clean stack, in each functional's own bands, and a crystal's includes spin–orbit coupling. Its distance from this cell's last filled level is our DFT code's, with r²SCAN's for PBEsol. A measurement from the Fermi level is higher by that level's height over the edge. Against measurements, this study's HSE06 values (r²SCAN's at metals) were off on average by 0.32 eV (28.4%) in 55 shifts of atoms at interfaces or defects (with the right sign in 50 of the 51 of 0.3 eV or more), 0.33 eV (12.1%) in 16 shifts between layers (with the right sign in 16 of the 16 of 0.3 eV or more) and 0.42 eV (42% of a typical shift of 1 eV) in 38 lines counted from another element's or from a metal's Fermi level. Our marks are 25% with nine right signs in ten for each of the first two groups, and 0.5 eV for the third. By those, the first misses. Without GeO₂'s values, whose miss led us to change Ge's PAW file, the first group was 0.29 eV (26.6%) off, and the first misses. 49 more measured values have no calculated one. A measured peak's assignment to a bonding is itself often inferred, and some were measured on another shell, as Ga's and Ge's 3d. Of the shifts in the first two groups, Ge's 5 were 0.70 eV (39%) off, too small. As a test of the frozen core, HSE06's shifts between gas molecules were set against all-electron ΔSCF in PySCF: Ge 2p was, on average over 4 shifts, 0.04 eV (1%) too large. Each value is one atom's, in one small model, and atoms of one bonding differ by a few tenths of an eV in a glass. The core is frozen but for the hole."], "members": [{"member": "a vacancy of Si (built at Si66), 7.6 Å into the Si₀.₇₅Ge₀.₂₅ from interface 1: Ge73, 2.0 Å from the defect's centre, with bonds to two Si and one Ge", "HSE06": -0.01, "r²SCAN": -0.13, "PBEsol": -0.16}, {"member": "a vacancy of Si (built at Si81), 4.8 Å into the Si₀.₇₅Ge₀.₂₅ from interface 1: Ge106, 3.9 Å from the defect's centre, with bonds to four Si", "HSE06": -0.09, "r²SCAN": -0.11, "PBEsol": -0.11}, {"member": "a vacancy of Si (built at Si97), 3.4 Å into the Si₀.₇₅Ge₀.₂₅ from interface 1: Ge78, 3.9 Å from the defect's centre, with bonds to four Si", "HSE06": -0.09, "r²SCAN": -0.11, "PBEsol": -0.11}, {"member": "a vacancy of Si (built at Si102), 2.1 Å into the Si₀.₇₅Ge₀.₂₅ from interface 1: Ge106, 3.5 Å from the defect's centre, with bonds to four Si", "HSE06": 0.1, "r²SCAN": 0.05, "PBEsol": 0.02}, {"member": "a vacancy of Si (built at Si117), 0.7 Å into the Si₀.₇₅Ge₀.₂₅ from interface 1: Ge106, 2.1 Å from the defect's centre, with bonds to three Si", "HSE06": -0.11, "r²SCAN": -0.24, "PBEsol": -0.26}, {"member": "a vacancy of Si (built at Si117), 0.7 Å into the Si₀.₇₅Ge₀.₂₅ from interface 1: Ge111, 3.6 Å from the defect's centre, with bonds to four Si", "HSE06": 0.09, "r²SCAN": 0.04, "PBEsol": 0.02}, {"member": "a vacancy of Si (built at Si125), 0.7 Å into the Si from interface 1: Ge105, 3.6 Å from the defect's centre, with bonds to three Si and one Ge", "HSE06": 0.05, "r²SCAN": -0.01, "PBEsol": -0.03}, {"member": "a vacancy of Si (built at Si140), 2.0 Å into the Si from interface 1: Ge120, 3.5 Å from the defect's centre, with bonds to three Si and one Ge", "HSE06": 0.06, "r²SCAN": 0.01, "PBEsol": -0.01}], "agreement": {"margin": 0.1, "all methods": {"on_each_member's_sign": {"agree": 1, "disagree": 0, "too_close_to_tell": 7}, "on_each_pair's_order": {"agree": 9, "disagree": 0, "too_close_to_tell": 19}}, "r²SCAN against HSE06": {"on_each_member's_sign": {"agree": 1, "disagree": 0, "too_close_to_tell": 7}, "on_each_pair's_order": {"agree": 11, "disagree": 0, "too_close_to_tell": 17}, "mean_difference": -0.0625, "mean_absolute_difference_as_percent_of_the_mean_size": null, "mean_absolute_difference_in_changes_between_members_as_percent_of_their_mean_size": 45.1}, "PBEsol against HSE06": {"on_each_member's_sign": {"agree": 1, "disagree": 0, "too_close_to_tell": 7}, "on_each_pair's_order": {"agree": 9, "disagree": 0, "too_close_to_tell": 19}, "mean_difference": -0.08, "mean_absolute_difference_as_percent_of_the_mean_size": null, "mean_absolute_difference_in_changes_between_members_as_percent_of_their_mean_size": 55.6}}}, {"quantity": "the change that the defect makes in an atom's Ge 2p binding energy, in eV, with the defect in charge −1", "methods_and_checks": ["XPS binding energies by ΔSCF in VASP 6.6.1, with plane waves to 420 eV and PAW potentials, in the screened hybrid HSE06, the meta-GGA r²SCAN and the GGA PBEsol, each self-consistent. A binding energy is the total energy with one core electron taken from one atom, less the ground state's, with the atoms held. The valence electrons relax about the hole. The hole is spherical and has no spin, and the other core electrons are frozen, so there are no multiplets, spin–orbit splittings, satellites or widths. The structures were relaxed beforehand in our DFT code's HSE06. The runs have the one k-point (¼, ¼, ¼). The electron leaves the cell, and the hole's periodic images are removed by this study's own solution of Komsa and Pasquarello's model, with the layers' calculated optical permittivities. That leaves a lone hole at its nearest interface, with the thick layer on each side going on for ever, and with any layer of under 8.5 Å between them as it is. No layer has free carriers. The defect has the lowest form that a search found near its site, from starts that were built by rule or proposed by learned potentials. It's named as it was built, and its bonds show what it became. Only a few of the added and near atoms have a hole. Most near ones were picked for a bond to an added atom or for the largest change of their potential in our DFT code, so they aren't typical. Each charge has the spin that a search for lower electronic states found in our DFT code, and keeps it with the hole. Of the charges that stayed at the defect, those given are up to three that HSE06 has lowest as the Fermi level crosses the gap of Si₀.₇₅Ge₀.₂₅, with the one at its top, and the neutral one of a bare O vacancy. None under −4 was tried, and those over +4 only for some impurities and added protons. The defect's own images are removed by that model too, with static permittivities, and its cell is lined up with the clean stack at the far atoms. Each binding energy is calculated as a difference from the same line in a gas. A shift uses no measured value. The valence edge of Si₀.₇₅Ge₀.₂₅ is its bulk's, at the layer's middle in the clean stack, in each functional's own bands, and a crystal's includes spin–orbit coupling. Its distance from this cell's last filled level is our DFT code's, with r²SCAN's for PBEsol. A measurement from the Fermi level is higher by that level's height over the edge. Against measurements, this study's HSE06 values (r²SCAN's at metals) were off on average by 0.32 eV (28.4%) in 55 shifts of atoms at interfaces or defects (with the right sign in 50 of the 51 of 0.3 eV or more), 0.33 eV (12.1%) in 16 shifts between layers (with the right sign in 16 of the 16 of 0.3 eV or more) and 0.42 eV (42% of a typical shift of 1 eV) in 38 lines counted from another element's or from a metal's Fermi level. Our marks are 25% with nine right signs in ten for each of the first two groups, and 0.5 eV for the third. By those, the first misses. Without GeO₂'s values, whose miss led us to change Ge's PAW file, the first group was 0.29 eV (26.6%) off, and the first misses. 49 more measured values have no calculated one. A measured peak's assignment to a bonding is itself often inferred, and some were measured on another shell, as Ga's and Ge's 3d. Of the shifts in the first two groups, Ge's 5 were 0.70 eV (39%) off, too small. As a test of the frozen core, HSE06's shifts between gas molecules were set against all-electron ΔSCF in PySCF: Ge 2p was, on average over 4 shifts, 0.04 eV (1%) too large. Each value is one atom's, in one small model, and atoms of one bonding differ by a few tenths of an eV in a glass. The core is frozen but for the hole."], "members": [{"member": "a vacancy of Si (built at Si66), 7.6 Å into the Si₀.₇₅Ge₀.₂₅ from interface 1: Ge73, 2.0 Å from the defect's centre, with bonds to two Si and one Ge", "HSE06": -0.84, "r²SCAN": -0.85, "PBEsol": -0.74}, {"member": "a vacancy of Si (built at Si81), 4.8 Å into the Si₀.₇₅Ge₀.₂₅ from interface 1: Ge106, 3.8 Å from the defect's centre, with bonds to four Si", "HSE06": -0.43, "r²SCAN": -0.42, "PBEsol": -0.37}, {"member": "a vacancy of Si (built at Si102), 2.1 Å into the Si₀.₇₅Ge₀.₂₅ from interface 1: Ge106, 3.5 Å from the defect's centre, with bonds to four Si", "HSE06": -0.16, "r²SCAN": -0.21, "PBEsol": -0.2}, {"member": "a vacancy of Si (built at Si117), 0.7 Å into the Si₀.₇₅Ge₀.₂₅ from interface 1: Ge106, 2.1 Å from the defect's centre, with bonds to three Si", "HSE06": -0.97, "r²SCAN": -0.97, "PBEsol": -0.84}, {"member": "a vacancy of Si (built at Si117), 0.7 Å into the Si₀.₇₅Ge₀.₂₅ from interface 1: Ge111, 3.5 Å from the defect's centre, with bonds to four Si", "HSE06": -0.16, "r²SCAN": -0.19, "PBEsol": -0.18}, {"member": "a vacancy of Si (built at Si125), 0.7 Å into the Si from interface 1: Ge105, 3.5 Å from the defect's centre, with bonds to three Si and one Ge", "HSE06": -0.2, "r²SCAN": -0.24, "PBEsol": -0.22}, {"member": "a vacancy of Si (built at Si140), 2.0 Å into the Si from interface 1: Ge120, 3.5 Å from the defect's centre, with bonds to three Si and one Ge", "HSE06": -0.16, "r²SCAN": -0.19, "PBEsol": -0.17}], "agreement": {"margin": 0.1, "all methods": {"on_each_member's_sign": {"agree": 7, "disagree": 0}, "on_each_pair's_order": {"agree": 14, "disagree": 0, "too_close_to_tell": 7}}, "r²SCAN against HSE06": {"on_each_member's_sign": {"agree": 7, "disagree": 0}, "on_each_pair's_order": {"agree": 15, "disagree": 0, "too_close_to_tell": 6}, "mean_difference": -0.0214, "mean_absolute_difference_as_percent_of_the_mean_size": 5.8, "mean_absolute_difference_in_changes_between_members_as_percent_of_their_mean_size": 6.9}, "PBEsol against HSE06": {"on_each_member's_sign": {"agree": 7, "disagree": 0}, "on_each_pair's_order": {"agree": 14, "disagree": 0, "too_close_to_tell": 7}, "mean_difference": 0.0286, "mean_absolute_difference_as_percent_of_the_mean_size": 13.0, "mean_absolute_difference_in_changes_between_members_as_percent_of_their_mean_size": 20.4}}}, {"quantity": "the change that the defect makes in an atom's Ge 2p binding energy, in eV, with the defect in charge −2", "methods_and_checks": ["XPS binding energies by ΔSCF in VASP 6.6.1, with plane waves to 420 eV and PAW potentials, in the screened hybrid HSE06, the meta-GGA r²SCAN and the GGA PBEsol, each self-consistent. A binding energy is the total energy with one core electron taken from one atom, less the ground state's, with the atoms held. The valence electrons relax about the hole. The hole is spherical and has no spin, and the other core electrons are frozen, so there are no multiplets, spin–orbit splittings, satellites or widths. The structures were relaxed beforehand in our DFT code's HSE06. The runs have the one k-point (¼, ¼, ¼). The electron leaves the cell, and the hole's periodic images are removed by this study's own solution of Komsa and Pasquarello's model, with the layers' calculated optical permittivities. That leaves a lone hole at its nearest interface, with the thick layer on each side going on for ever, and with any layer of under 8.5 Å between them as it is. No layer has free carriers. The defect has the lowest form that a search found near its site, from starts that were built by rule or proposed by learned potentials. It's named as it was built, and its bonds show what it became. Only a few of the added and near atoms have a hole. Most near ones were picked for a bond to an added atom or for the largest change of their potential in our DFT code, so they aren't typical. Each charge has the spin that a search for lower electronic states found in our DFT code, and keeps it with the hole. Of the charges that stayed at the defect, those given are up to three that HSE06 has lowest as the Fermi level crosses the gap of Si₀.₇₅Ge₀.₂₅, with the one at its top, and the neutral one of a bare O vacancy. None under −4 was tried, and those over +4 only for some impurities and added protons. The defect's own images are removed by that model too, with static permittivities, and its cell is lined up with the clean stack at the far atoms. Each binding energy is calculated as a difference from the same line in a gas. A shift uses no measured value. The valence edge of Si₀.₇₅Ge₀.₂₅ is its bulk's, at the layer's middle in the clean stack, in each functional's own bands, and a crystal's includes spin–orbit coupling. Its distance from this cell's last filled level is our DFT code's, with r²SCAN's for PBEsol. A measurement from the Fermi level is higher by that level's height over the edge. Against measurements, this study's HSE06 values (r²SCAN's at metals) were off on average by 0.32 eV (28.4%) in 55 shifts of atoms at interfaces or defects (with the right sign in 50 of the 51 of 0.3 eV or more), 0.33 eV (12.1%) in 16 shifts between layers (with the right sign in 16 of the 16 of 0.3 eV or more) and 0.42 eV (42% of a typical shift of 1 eV) in 38 lines counted from another element's or from a metal's Fermi level. Our marks are 25% with nine right signs in ten for each of the first two groups, and 0.5 eV for the third. By those, the first misses. Without GeO₂'s values, whose miss led us to change Ge's PAW file, the first group was 0.29 eV (26.6%) off, and the first misses. 49 more measured values have no calculated one. A measured peak's assignment to a bonding is itself often inferred, and some were measured on another shell, as Ga's and Ge's 3d. Of the shifts in the first two groups, Ge's 5 were 0.70 eV (39%) off, too small. As a test of the frozen core, HSE06's shifts between gas molecules were set against all-electron ΔSCF in PySCF: Ge 2p was, on average over 4 shifts, 0.04 eV (1%) too large. Each value is one atom's, in one small model, and atoms of one bonding differ by a few tenths of an eV in a glass. The core is frozen but for the hole."], "members": [{"member": "a vacancy of Si (built at Si66), 7.6 Å into the Si₀.₇₅Ge₀.₂₅ from interface 1: Ge73, 2.1 Å from the defect's centre, with bonds to three Si and one Ge", "HSE06": -0.92, "r²SCAN": -0.9, "PBEsol": -0.79}, {"member": "a vacancy of Si (built at Si81), 4.8 Å into the Si₀.₇₅Ge₀.₂₅ from interface 1: Ge106, 3.5 Å from the defect's centre, with bonds to three Si", "HSE06": -1.08, "r²SCAN": -1.06, "PBEsol": -0.92}, {"member": "a vacancy of Si (built at Si97), 3.4 Å into the Si₀.₇₅Ge₀.₂₅ from interface 1: Ge78, 3.5 Å from the defect's centre, with bonds to three Si", "HSE06": -1.12, "r²SCAN": -1.08, "PBEsol": -0.93}, {"member": "a vacancy of Si (built at Si102), 2.1 Å into the Si₀.₇₅Ge₀.₂₅ from interface 1: Ge106, 3.5 Å from the defect's centre, with bonds to three Si", "HSE06": -1.0, "r²SCAN": -0.98, "PBEsol": -0.85}, {"member": "a vacancy of Si (built at Si117), 0.7 Å into the Si₀.₇₅Ge₀.₂₅ from interface 1: Ge106, 2.1 Å from the defect's centre, with bonds to three Si", "HSE06": -1.04, "r²SCAN": -1.02, "PBEsol": -0.89}, {"member": "a vacancy of Si (built at Si117), 0.7 Å into the Si₀.₇₅Ge₀.₂₅ from interface 1: Ge111, 3.5 Å from the defect's centre, with bonds to four Si", "HSE06": -0.95, "r²SCAN": -0.93, "PBEsol": -0.81}, {"member": "a vacancy of Si (built at Si125), 0.7 Å into the Si from interface 1: Ge105, 3.5 Å from the defect's centre, with bonds to three Si and one Ge", "HSE06": -0.94, "r²SCAN": -0.92, "PBEsol": -0.81}, {"member": "a vacancy of Si (built at Si140), 2.0 Å into the Si from interface 1: Ge120, 3.5 Å from the defect's centre, with bonds to three Si and one Ge", "HSE06": -0.93, "r²SCAN": -0.91, "PBEsol": -0.8}], "agreement": {"margin": 0.1, "all methods": {"on_each_member's_sign": {"agree": 8, "disagree": 0}, "on_each_pair's_order": {"agree": 8, "disagree": 0, "too_close_to_tell": 20}}, "r²SCAN against HSE06": {"on_each_member's_sign": {"agree": 8, "disagree": 0}, "on_each_pair's_order": {"agree": 10, "disagree": 0, "too_close_to_tell": 18}, "mean_difference": 0.0225, "mean_absolute_difference_as_percent_of_the_mean_size": 2.3, "mean_absolute_difference_in_changes_between_members_as_percent_of_their_mean_size": null}, "PBEsol against HSE06": {"on_each_member's_sign": {"agree": 8, "disagree": 0}, "on_each_pair's_order": {"agree": 8, "disagree": 0, "too_close_to_tell": 20}, "mean_difference": 0.147, "mean_absolute_difference_as_percent_of_the_mean_size": 14.8, "mean_absolute_difference_in_changes_between_members_as_percent_of_their_mean_size": null}}}, {"quantity": "the change that the defect makes in an atom's Si 2p binding energy, in eV, with the defect in charge −1", "methods_and_checks": ["XPS binding energies by ΔSCF in VASP 6.6.1, with plane waves to 420 eV and PAW potentials, in the screened hybrid HSE06, the meta-GGA r²SCAN and the GGA PBEsol, each self-consistent. A binding energy is the total energy with one core electron taken from one atom, less the ground state's, with the atoms held. The valence electrons relax about the hole. The hole is spherical and has no spin, and the other core electrons are frozen, so there are no multiplets, spin–orbit splittings, satellites or widths. The structures were relaxed beforehand in our DFT code's HSE06. The runs have the one k-point (¼, ¼, ¼). The electron leaves the cell, and the hole's periodic images are removed by this study's own solution of Komsa and Pasquarello's model, with the layers' calculated optical permittivities. That leaves a lone hole at its nearest interface, with the thick layer on each side going on for ever, and with any layer of under 8.5 Å between them as it is. No layer has free carriers. The defect has the lowest form that a search found near its site, from starts that were built by rule or proposed by learned potentials. It's named as it was built, and its bonds show what it became. Only a few of the added and near atoms have a hole. Most near ones were picked for a bond to an added atom or for the largest change of their potential in our DFT code, so they aren't typical. Each charge has the spin that a search for lower electronic states found in our DFT code, and keeps it with the hole. Of the charges that stayed at the defect, those given are up to three that HSE06 has lowest as the Fermi level crosses the gap of Si₀.₇₅Ge₀.₂₅, with the one at its top, and the neutral one of a bare O vacancy. None under −4 was tried, and those over +4 only for some impurities and added protons. The defect's own images are removed by that model too, with static permittivities, and its cell is lined up with the clean stack at the far atoms. Each binding energy is calculated as a difference from the same line in a gas, and put on an absolute scale by the measured Si 2p at 107.3 eV in SiH₄ (as given in Ozaki, arXiv:1607.05544, 2016). A shift uses no measured value. The valence edge of Si₀.₇₅Ge₀.₂₅ is its bulk's, at the layer's middle in the clean stack, in each functional's own bands, and a crystal's includes spin–orbit coupling. Its distance from this cell's last filled level is our DFT code's, with r²SCAN's for PBEsol. A measurement from the Fermi level is higher by that level's height over the edge. Against measurements, this study's HSE06 values (r²SCAN's at metals) were off on average by 0.32 eV (28.4%) in 55 shifts of atoms at interfaces or defects (with the right sign in 50 of the 51 of 0.3 eV or more), 0.33 eV (12.1%) in 16 shifts between layers (with the right sign in 16 of the 16 of 0.3 eV or more) and 0.42 eV (42% of a typical shift of 1 eV) in 38 lines counted from another element's or from a metal's Fermi level. Our marks are 25% with nine right signs in ten for each of the first two groups, and 0.5 eV for the third. By those, the first misses. Without GeO₂'s values, whose miss led us to change Ge's PAW file, the first group was 0.29 eV (26.6%) off, and the first misses. 49 more measured values have no calculated one. A measured peak's assignment to a bonding is itself often inferred, and some were measured on another shell, as Ga's and Ge's 3d. Of the shifts in the first two groups, Si's 36 were 0.20 eV (10.8%) off. As a test of the frozen core, HSE06's shifts between gas molecules were set against all-electron ΔSCF in PySCF: Si 2p was, on average over 5 shifts, 0.26 eV (12%) too large. Each value is one atom's, in one small model, and atoms of one bonding differ by a few tenths of an eV in a glass. The core is frozen but for the hole."], "members": [{"member": "a vacancy of Si (built at Si66), 7.6 Å into the Si₀.₇₅Ge₀.₂₅ from interface 1: Si56, 2.0 Å from the defect's centre, with bonds to three Si", "note": "In HSE06, r²SCAN and PBEsol the hole on Si56 in charge −1 moves the unpaired electrons among the defect's atoms, which is counted in its screening, though sudden photoemission need not do that.", "HSE06": -0.29, "r²SCAN": -0.34, "PBEsol": -0.29}, {"member": "a vacancy of Si (built at Si66), 7.6 Å into the Si₀.₇₅Ge₀.₂₅ from interface 1: Si77, 2.2 Å from the defect's centre, with bonds to three Si", "note": "In HSE06, r²SCAN and PBEsol the hole on Si77 in charge −1 moves the unpaired electrons among the defect's atoms, which is counted in its screening, though sudden photoemission need not do that.", "HSE06": -0.83, "r²SCAN": -0.84, "PBEsol": -0.72}, {"member": "a vacancy of Si (built at Si81), 4.8 Å into the Si₀.₇₅Ge₀.₂₅ from interface 1: Si77, 2.0 Å from the defect's centre, with bonds to three Si", "note": "In PBEsol the hole on Si77 in charge −1 moves the unpaired electrons among the defect's atoms, which is counted in its screening, though sudden photoemission need not do that.", "PBEsol": -0.18}, {"member": "a vacancy of Si (built at Si102), 2.1 Å into the Si₀.₇₅Ge₀.₂₅ from interface 1: Si92, 2.1 Å from the defect's centre, with bonds to three Si", "note": "In HSE06, r²SCAN and PBEsol the hole on Si92 in charge −1 moves the unpaired electrons among the defect's atoms, which is counted in its screening, though sudden photoemission need not do that.", "HSE06": -0.92, "r²SCAN": -0.92, "PBEsol": -0.77}, {"member": "a vacancy of Si (built at Si117), 0.7 Å into the Si₀.₇₅Ge₀.₂₅ from interface 1: Si102, 2.2 Å from the defect's centre, with bonds to three Si", "note": "In HSE06 and r²SCAN the hole on Si102 in charge −1 moves the unpaired electrons among the defect's atoms, which is counted in its screening, though sudden photoemission need not do that.", "HSE06": -0.89, "r²SCAN": -0.89}, {"member": "a vacancy of Si (built at Si125), 0.7 Å into the Si from interface 1: Si140, 2.1 Å from the defect's centre, with bonds to three Si", "HSE06": -1.05, "r²SCAN": -1.04, "PBEsol": -0.87}, {"member": "a vacancy of Si (built at Si140), 2.0 Å into the Si from interface 1: Si125, 2.1 Å from the defect's centre, with bonds to three Si", "HSE06": -1.05, "r²SCAN": -1.04, "PBEsol": -0.87}, {"member": "a vacancy of Si (built at Si145), 3.4 Å into the Si from interface 1: Si140, 2.1 Å from the defect's centre, with bonds to three Si", "note": "In HSE06, r²SCAN and PBEsol the hole on Si140 in charge −1 moves the unpaired electrons among the defect's atoms, which is counted in its screening, though sudden photoemission need not do that.", "HSE06": -1.01, "r²SCAN": -1.0, "PBEsol": -0.83}, {"member": "a vacancy of Si (built at Si145), 3.4 Å into the Si from interface 1: Si147, 3.8 Å from the defect's centre, with bonds to four Si", "HSE06": -0.37, "r²SCAN": -0.37, "PBEsol": -0.33}, {"member": "a vacancy of Si (built at Si155), 4.8 Å into the Si from interface 1: Si145, 2.1 Å from the defect's centre, with bonds to three Si", "HSE06": -1.04, "r²SCAN": -1.03, "PBEsol": -0.87}, {"member": "a vacancy of Si (built at Si155), 4.8 Å into the Si from interface 1: Si159, 3.8 Å from the defect's centre, with bonds to four Si", "HSE06": -0.39, "r²SCAN": -0.38, "PBEsol": -0.35}, {"member": "a vacancy of Si (built at Si180), 7.5 Å into the Si from interface 1: Si173, 3.8 Å from the defect's centre, with bonds to four Si", "HSE06": -0.37, "r²SCAN": -0.37, "PBEsol": -0.33}, {"member": "a vacancy of Si (built at Si180), 7.5 Å into the Si from interface 1: Si185, 2.1 Å from the defect's centre, with bonds to three Si", "note": "In HSE06, r²SCAN and PBEsol the hole on Si185 in charge −1 moves the unpaired electrons among the defect's atoms, which is counted in its screening, though sudden photoemission need not do that.", "HSE06": -1.0, "r²SCAN": -0.99, "PBEsol": -0.83}], "agreement": {"margin": 0.1, "all methods": {"on_each_member's_sign": {"agree": 12, "disagree": 0}, "on_each_pair's_order": {"agree": 41, "disagree": 0, "too_close_to_tell": 25}}, "r²SCAN against HSE06": {"on_each_member's_sign": {"agree": 12, "disagree": 0}, "on_each_pair's_order": {"agree": 44, "disagree": 0, "too_close_to_tell": 22}, "mean_difference": 0.0, "mean_absolute_difference_as_percent_of_the_mean_size": 1.3, "mean_absolute_difference_in_changes_between_members_as_percent_of_their_mean_size": 4.4}, "PBEsol against HSE06": {"on_each_member's_sign": {"agree": 11, "disagree": 0}, "on_each_pair's_order": {"agree": 33, "disagree": 0, "too_close_to_tell": 22}, "mean_difference": 0.115, "mean_absolute_difference_as_percent_of_the_mean_size": 15.1, "mean_absolute_difference_in_changes_between_members_as_percent_of_their_mean_size": 22.1}}}, {"quantity": "the change that the defect makes in an atom's Si 2p binding energy, in eV, with the defect in charge 0", "methods_and_checks": ["XPS binding energies by ΔSCF in VASP 6.6.1, with plane waves to 420 eV and PAW potentials, in the screened hybrid HSE06, the meta-GGA r²SCAN and the GGA PBEsol, each self-consistent. A binding energy is the total energy with one core electron taken from one atom, less the ground state's, with the atoms held. The valence electrons relax about the hole. The hole is spherical and has no spin, and the other core electrons are frozen, so there are no multiplets, spin–orbit splittings, satellites or widths. The structures were relaxed beforehand in our DFT code's HSE06. The runs have the one k-point (¼, ¼, ¼). The electron leaves the cell, and the hole's periodic images are removed by this study's own solution of Komsa and Pasquarello's model, with the layers' calculated optical permittivities. That leaves a lone hole at its nearest interface, with the thick layer on each side going on for ever, and with any layer of under 8.5 Å between them as it is. No layer has free carriers. The defect has the lowest form that a search found near its site, from starts that were built by rule or proposed by learned potentials. It's named as it was built, and its bonds show what it became. Only a few of the added and near atoms have a hole. Most near ones were picked for a bond to an added atom or for the largest change of their potential in our DFT code, so they aren't typical. Each charge has the spin that a search for lower electronic states found in our DFT code, and keeps it with the hole. Of the charges that stayed at the defect, those given are up to three that HSE06 has lowest as the Fermi level crosses the gap of Si₀.₇₅Ge₀.₂₅, with the one at its top, and the neutral one of a bare O vacancy. None under −4 was tried, and those over +4 only for some impurities and added protons. The defect's own images are removed by that model too, with static permittivities, and its cell is lined up with the clean stack at the far atoms. Each binding energy is calculated as a difference from the same line in a gas, and put on an absolute scale by the measured Si 2p at 107.3 eV in SiH₄ (as given in Ozaki, arXiv:1607.05544, 2016). A shift uses no measured value. The valence edge of Si₀.₇₅Ge₀.₂₅ is its bulk's, at the layer's middle in the clean stack, in each functional's own bands, and a crystal's includes spin–orbit coupling. Its distance from this cell's last filled level is our DFT code's, with r²SCAN's for PBEsol. A measurement from the Fermi level is higher by that level's height over the edge. Against measurements, this study's HSE06 values (r²SCAN's at metals) were off on average by 0.32 eV (28.4%) in 55 shifts of atoms at interfaces or defects (with the right sign in 50 of the 51 of 0.3 eV or more), 0.33 eV (12.1%) in 16 shifts between layers (with the right sign in 16 of the 16 of 0.3 eV or more) and 0.42 eV (42% of a typical shift of 1 eV) in 38 lines counted from another element's or from a metal's Fermi level. Our marks are 25% with nine right signs in ten for each of the first two groups, and 0.5 eV for the third. By those, the first misses. Without GeO₂'s values, whose miss led us to change Ge's PAW file, the first group was 0.29 eV (26.6%) off, and the first misses. 49 more measured values have no calculated one. A measured peak's assignment to a bonding is itself often inferred, and some were measured on another shell, as Ga's and Ge's 3d. Of the shifts in the first two groups, Si's 36 were 0.20 eV (10.8%) off. As a test of the frozen core, HSE06's shifts between gas molecules were set against all-electron ΔSCF in PySCF: Si 2p was, on average over 5 shifts, 0.26 eV (12%) too large. Each value is one atom's, in one small model, and atoms of one bonding differ by a few tenths of an eV in a glass. The core is frozen but for the hole."], "members": [{"member": "a vacancy of Si (built at Si66), 7.6 Å into the Si₀.₇₅Ge₀.₂₅ from interface 1: Si56, 2.1 Å from the defect's centre, with bonds to three Si", "HSE06": -0.01, "r²SCAN": -0.12, "PBEsol": -0.11}, {"member": "a vacancy of Si (built at Si66), 7.6 Å into the Si₀.₇₅Ge₀.₂₅ from interface 1: Si77, 2.1 Å from the defect's centre, with bonds to three Si", "HSE06": 0.06, "r²SCAN": -0.05, "PBEsol": -0.05}, {"member": "a vacancy of Si (built at Si81), 4.8 Å into the Si₀.₇₅Ge₀.₂₅ from interface 1: Si77, 2.1 Å from the defect's centre, with bonds to three Si", "HSE06": 0.12, "r²SCAN": 0.0, "PBEsol": -0.01}, {"member": "a vacancy of Si (built at Si97), 3.4 Å into the Si₀.₇₅Ge₀.₂₅ from interface 1: Si102, 2.1 Å from the defect's centre, with bonds to three Si", "HSE06": 0.02, "r²SCAN": -0.11, "PBEsol": -0.11}, {"member": "a vacancy of Si (built at Si102), 2.1 Å into the Si₀.₇₅Ge₀.₂₅ from interface 1: Si92, 2.1 Å from the defect's centre, with bonds to three Si", "HSE06": 0.05, "r²SCAN": -0.06, "PBEsol": -0.06}, {"member": "a vacancy of Si (built at Si117), 0.7 Å into the Si₀.₇₅Ge₀.₂₅ from interface 1: Si102, 2.1 Å from the defect's centre, with bonds to three Si", "HSE06": -0.03, "r²SCAN": -0.16}, {"member": "a vacancy of Si (built at Si125), 0.7 Å into the Si from interface 1: Si140, 2.1 Å from the defect's centre, with bonds to three Si", "HSE06": -0.08, "r²SCAN": -0.19, "PBEsol": -0.18}, {"member": "a vacancy of Si (built at Si140), 2.0 Å into the Si from interface 1: Si125, 2.1 Å from the defect's centre, with bonds to three Si", "HSE06": -0.06, "r²SCAN": -0.18, "PBEsol": -0.17}, {"member": "a vacancy of Si (built at Si145), 3.4 Å into the Si from interface 1: Si140, 2.1 Å from the defect's centre, with bonds to three Si", "HSE06": 0.03, "r²SCAN": -0.09, "PBEsol": -0.09}, {"member": "a vacancy of Si (built at Si145), 3.4 Å into the Si from interface 1: Si147, 3.8 Å from the defect's centre, with bonds to four Si", "HSE06": -0.15, "r²SCAN": -0.17, "PBEsol": -0.17}, {"member": "a vacancy of Si (built at Si155), 4.8 Å into the Si from interface 1: Si145, 2.1 Å from the defect's centre, with bonds to three Si", "HSE06": -0.04, "r²SCAN": -0.17, "PBEsol": -0.17}, {"member": "a vacancy of Si (built at Si155), 4.8 Å into the Si from interface 1: Si159, 3.9 Å from the defect's centre, with bonds to four Si", "HSE06": -0.15, "r²SCAN": -0.17, "PBEsol": -0.17}, {"member": "a vacancy of Si (built at Si180), 7.5 Å into the Si from interface 1: Si173, 3.8 Å from the defect's centre, with bonds to four Si", "HSE06": -0.14, "r²SCAN": -0.17, "PBEsol": -0.17}, {"member": "a vacancy of Si (built at Si180), 7.5 Å into the Si from interface 1: Si185, 2.0 Å from the defect's centre, with bonds to three Si", "HSE06": 0.04, "r²SCAN": -0.08, "PBEsol": -0.07}], "agreement": {"margin": 0.1, "all methods": {"on_each_member's_sign": {"agree": 3, "disagree": 0, "too_close_to_tell": 11}, "on_each_pair's_order": {"agree": 18, "disagree": 0, "too_close_to_tell": 73}}, "r²SCAN against HSE06": {"on_each_member's_sign": {"agree": 3, "disagree": 0, "too_close_to_tell": 11}, "on_each_pair's_order": {"agree": 19, "disagree": 0, "too_close_to_tell": 72}, "mean_difference": -0.0986, "mean_absolute_difference_as_percent_of_the_mean_size": null, "mean_absolute_difference_in_changes_between_members_as_percent_of_their_mean_size": null}, "PBEsol against HSE06": {"on_each_member's_sign": {"agree": 3, "disagree": 0, "too_close_to_tell": 10}, "on_each_pair's_order": {"agree": 17, "disagree": 0, "too_close_to_tell": 61}, "mean_difference": -0.0938, "mean_absolute_difference_as_percent_of_the_mean_size": null, "mean_absolute_difference_in_changes_between_members_as_percent_of_their_mean_size": 41.9}}}, {"quantity": "the change that the defect makes in an atom's Si 2p binding energy, in eV, with the defect in charge −2", "methods_and_checks": ["XPS binding energies by ΔSCF in VASP 6.6.1, with plane waves to 420 eV and PAW potentials, in the screened hybrid HSE06, the meta-GGA r²SCAN and the GGA PBEsol, each self-consistent. A binding energy is the total energy with one core electron taken from one atom, less the ground state's, with the atoms held. The valence electrons relax about the hole. The hole is spherical and has no spin, and the other core electrons are frozen, so there are no multiplets, spin–orbit splittings, satellites or widths. The structures were relaxed beforehand in our DFT code's HSE06. The runs have the one k-point (¼, ¼, ¼). The electron leaves the cell, and the hole's periodic images are removed by this study's own solution of Komsa and Pasquarello's model, with the layers' calculated optical permittivities. That leaves a lone hole at its nearest interface, with the thick layer on each side going on for ever, and with any layer of under 8.5 Å between them as it is. No layer has free carriers. The defect has the lowest form that a search found near its site, from starts that were built by rule or proposed by learned potentials. It's named as it was built, and its bonds show what it became. Only a few of the added and near atoms have a hole. Most near ones were picked for a bond to an added atom or for the largest change of their potential in our DFT code, so they aren't typical. Each charge has the spin that a search for lower electronic states found in our DFT code, and keeps it with the hole. Of the charges that stayed at the defect, those given are up to three that HSE06 has lowest as the Fermi level crosses the gap of Si₀.₇₅Ge₀.₂₅, with the one at its top, and the neutral one of a bare O vacancy. None under −4 was tried, and those over +4 only for some impurities and added protons. The defect's own images are removed by that model too, with static permittivities, and its cell is lined up with the clean stack at the far atoms. Each binding energy is calculated as a difference from the same line in a gas, and put on an absolute scale by the measured Si 2p at 107.3 eV in SiH₄ (as given in Ozaki, arXiv:1607.05544, 2016). A shift uses no measured value. The valence edge of Si₀.₇₅Ge₀.₂₅ is its bulk's, at the layer's middle in the clean stack, in each functional's own bands, and a crystal's includes spin–orbit coupling. Its distance from this cell's last filled level is our DFT code's, with r²SCAN's for PBEsol. A measurement from the Fermi level is higher by that level's height over the edge. Against measurements, this study's HSE06 values (r²SCAN's at metals) were off on average by 0.32 eV (28.4%) in 55 shifts of atoms at interfaces or defects (with the right sign in 50 of the 51 of 0.3 eV or more), 0.33 eV (12.1%) in 16 shifts between layers (with the right sign in 16 of the 16 of 0.3 eV or more) and 0.42 eV (42% of a typical shift of 1 eV) in 38 lines counted from another element's or from a metal's Fermi level. Our marks are 25% with nine right signs in ten for each of the first two groups, and 0.5 eV for the third. By those, the first misses. Without GeO₂'s values, whose miss led us to change Ge's PAW file, the first group was 0.29 eV (26.6%) off, and the first misses. 49 more measured values have no calculated one. A measured peak's assignment to a bonding is itself often inferred, and some were measured on another shell, as Ga's and Ge's 3d. Of the shifts in the first two groups, Si's 36 were 0.20 eV (10.8%) off. As a test of the frozen core, HSE06's shifts between gas molecules were set against all-electron ΔSCF in PySCF: Si 2p was, on average over 5 shifts, 0.26 eV (12%) too large. Each value is one atom's, in one small model, and atoms of one bonding differ by a few tenths of an eV in a glass. The core is frozen but for the hole."], "members": [{"member": "a vacancy of Si (built at Si66), 7.6 Å into the Si₀.₇₅Ge₀.₂₅ from interface 1: Si56, 2.1 Å from the defect's centre, with bonds to three Si", "HSE06": -0.89, "r²SCAN": -0.87, "PBEsol": -0.74}, {"member": "a vacancy of Si (built at Si66), 7.6 Å into the Si₀.₇₅Ge₀.₂₅ from interface 1: Si77, 2.1 Å from the defect's centre, with bonds to three Si", "HSE06": -0.97, "r²SCAN": -0.95, "PBEsol": -0.82}, {"member": "a vacancy of Si (built at Si81), 4.8 Å into the Si₀.₇₅Ge₀.₂₅ from interface 1: Si77, 2.1 Å from the defect's centre, with bonds to four Si", "HSE06": -0.77, "r²SCAN": -0.75, "PBEsol": -0.63}, {"member": "a vacancy of Si (built at Si97), 3.4 Å into the Si₀.₇₅Ge₀.₂₅ from interface 1: Si102, 2.2 Å from the defect's centre, with bonds to four Si", "HSE06": -0.7, "r²SCAN": -0.68, "PBEsol": -0.57}, {"member": "a vacancy of Si (built at Si102), 2.1 Å into the Si₀.₇₅Ge₀.₂₅ from interface 1: Si92, 2.1 Å from the defect's centre, with bonds to three Si", "HSE06": -0.88, "r²SCAN": -0.86, "PBEsol": -0.73}, {"member": "a vacancy of Si (built at Si117), 0.7 Å into the Si₀.₇₅Ge₀.₂₅ from interface 1: Si102, 2.1 Å from the defect's centre, with bonds to three Si", "HSE06": -0.82, "r²SCAN": -0.81, "PBEsol": -0.68}, {"member": "a vacancy of Si (built at Si125), 0.7 Å into the Si from interface 1: Si140, 2.1 Å from the defect's centre, with bonds to three Si", "HSE06": -0.88, "r²SCAN": -0.86, "PBEsol": -0.74}, {"member": "a vacancy of Si (built at Si140), 2.0 Å into the Si from interface 1: Si125, 2.1 Å from the defect's centre, with bonds to three Si", "HSE06": -0.91, "r²SCAN": -0.89, "PBEsol": -0.77}, {"member": "a vacancy of Si (built at Si145), 3.4 Å into the Si from interface 1: Si140, 2.1 Å from the defect's centre, with bonds to three Si", "HSE06": -0.93, "r²SCAN": -0.91, "PBEsol": -0.78}, {"member": "a vacancy of Si (built at Si145), 3.4 Å into the Si from interface 1: Si147, 3.5 Å from the defect's centre, with bonds to three Si", "HSE06": -0.89, "r²SCAN": -0.87, "PBEsol": -0.74}, {"member": "a vacancy of Si (built at Si155), 4.8 Å into the Si from interface 1: Si145, 2.1 Å from the defect's centre, with bonds to three Si", "HSE06": -0.94, "r²SCAN": -0.92, "PBEsol": -0.79}, {"member": "a vacancy of Si (built at Si155), 4.8 Å into the Si from interface 1: Si159, 3.5 Å from the defect's centre, with bonds to three Si", "HSE06": -0.93, "r²SCAN": -0.9, "PBEsol": -0.77}, {"member": "a vacancy of Si (built at Si180), 7.5 Å into the Si from interface 1: Si173, 3.5 Å from the defect's centre, with bonds to three Si", "HSE06": -0.91, "r²SCAN": -0.88, "PBEsol": -0.75}, {"member": "a vacancy of Si (built at Si180), 7.5 Å into the Si from interface 1: Si185, 2.1 Å from the defect's centre, with bonds to three Si", "HSE06": -0.95, "r²SCAN": -0.93, "PBEsol": -0.8}], "agreement": {"margin": 0.1, "all methods": {"on_each_member's_sign": {"agree": 14, "disagree": 0}, "on_each_pair's_order": {"agree": 25, "disagree": 0, "too_close_to_tell": 66}}, "r²SCAN against HSE06": {"on_each_member's_sign": {"agree": 14, "disagree": 0}, "on_each_pair's_order": {"agree": 26, "disagree": 0, "too_close_to_tell": 65}, "mean_difference": 0.0207, "mean_absolute_difference_as_percent_of_the_mean_size": 2.3, "mean_absolute_difference_in_changes_between_members_as_percent_of_their_mean_size": null}, "PBEsol against HSE06": {"on_each_member's_sign": {"agree": 14, "disagree": 0}, "on_each_pair's_order": {"agree": 25, "disagree": 0, "too_close_to_tell": 66}, "mean_difference": 0.147, "mean_absolute_difference_as_percent_of_the_mean_size": 16.7, "mean_absolute_difference_in_changes_between_members_as_percent_of_their_mean_size": null}}}]}